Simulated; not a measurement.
{"formula": "VFe5Si4", "space_group": "P4/mmm", "property": "plasma frequency and Fermi velocity", "method": {"name": "r²SCAN", "program": "The DFT code and BoltzTraP2 26.3.1", "known_error": "In our tests on 28 metals, its plasma frequencies missed the measured ones by 13% in the median and were mostly too high, most of all in the magnets Fe and FeSn, at 1.7 and 2.6 times the measured."}, "notes": ["BoltzTraP2 interpolated the bands from 637 irreducible k-points. The sums over the Fermi surface are at 300 K, without spin–orbit coupling. The plasma frequency is Drude's, unscreened. All electrons are taken to have one mean free path λ, which isn't calculated. Correlations that make electrons heavier are left out.", "These are the figures of the magnetic order that is given, and can change much with that order.", "The remaining notes are on the crystal's structure and ground state.", "r²SCAN puts the magnetic metals Cr, Fe and Co too low in energy beside many of their compounds, so one that has been made can seem unstable, most of all where that element is among its competing phases.", "r²SCAN can give a metal moments that are too large, or that the real one lacks, and can choose the wrong order."], "caution": "The crystal's structure or ground state is in some doubt; see the notes after the results.", "values": {"plasma_frequency_eV": 3.02, "rms_fermi_velocity_1e5_m_per_s": 3.37, "resistivity_times_mean_free_path_1e-16_ohm_m2": 20.6, "lowest_plasma_frequency_eV": 1.89, "highest_plasma_frequency_eV": 3.45, "resistivity_times_mean_free_path_along_best_axis_1e-16_ohm_m2": 16.0, "resistivity_times_mean_free_path_along_worst_axis_1e-16_ohm_m2": 47.9, "spin_polarisation_of_current_percent": 24}, "structure": {"cell": {"a": 2.735, "c": 13.994}, "sites": [["V", "1a", 0, 0, 0], ["Fe", "1d", 0.5, 0.5, 0.5], ["Fe", "2h", 0.5, 0.5, 0.1111], ["Fe", "2h", 0.5, 0.5, 0.3067], ["Si", "2g", 0, 0, 0.2063], ["Si", "2g", 0, 0, 0.4024]], "relaxed_in": "r²SCAN", "starting_structure": "a calculated one from the Alexandria database"}, "ground_state": {"method": "r²SCAN", "program": "dft", "energy_above_hull_meV_per_atom": 79, "magnetic_order": "ferrimagnetic"}, "notes_on_the_results": {"notes": ["The plasma frequency is 3.45 eV in the ab plane and 1.89 along c, with a root mean square of 3.02.", "The resistivity times λ is 16.0 × 10⁻¹⁶ Ω m² in the ab plane and 47.9 along c, with a harmonic mean of 20.6.", "The mean plasma frequency is 2.38 eV for the majority spin and 1.86 eV for the minority spin, which add in squares. In these sums the two spins have 0.18 and 0.14 states per eV and atom, with root-mean-square velocities of 3.53 and 3.16 × 10⁵ m/s. With one relaxation time, the current's spin polarisation is 24%, in favour of the majority spin.", "The remaining notes are on the crystal's structure and ground state.", "In its magnetic order, a distortion shifts atoms by up to 0.01 Å, which is averaged out in the structure that is given."]}, "run_times": {"this_property": ["r²SCAN single point with band energies, 8 runs (20 atoms, 486 k-points, spin-polarised): from 28 s (bands at 56 k-points) to 82 s (bands at 320 k-points) on 16 vCPUs (AMD EPYC), summing to 7.9 min.", "BoltzTraP2, band interpolation and Boltzmann transport, 4 runs (20 atoms, 21 bands): from 6 s (56 irreducible k-points) to 9 s (266 irreducible k-points) on 4 vCPUs (AMD EPYC), summing to 30 s.", "Together these used 2.1 vCPU-hours."]}}